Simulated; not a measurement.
{"formula": "Sc2SeO6", "space_group": "P321", "property": "spin–orbit splittings at the band edges", "method": {"name": "r²SCAN with spin–orbit coupling", "program": "dft", "known_error": "In our tests on 11 semiconductors with no atom heavier than tellurium, r²SCAN's split-off energies were typically 5% under the measured ones (in Carrier and Wei, arXiv:cond-mat/0403409), while its gaps are usually too narrow, and its spin splittings have had only one test against measurement (Sakano et al., arXiv:1205.3005)."}, "notes": ["The bands, and so the gap, were made self-consistent with spin–orbit coupling, with no atom moved.", "The remaining notes are on the crystal's structure and ground state.", "The gap in r²SCAN is typically 20 to 30% too narrow, by our tests."], "structure": {"cell": {"a": 8.476, "c": 4.795}, "sites": [["Sc", "3e", 0.3742, 0, 0], ["Sc", "3f", 0.7096, 0, 0.5], ["Se", "1a", 0, 0, 0], ["Se", "2d", "1/3", "2/3", 0.4982], ["O", "6g", 0.0861, 0.201, 0.2087], ["O", "6g", 0.1336, 0.5844, 0.2846], ["O", "6g", 0.2268, 0.4654, 0.7129]], "relaxed_in": "r²SCAN", "starting_structure": "a guess, made by putting other elements into another crystal's structure, and relaxing or resizing it with learned potentials"}, "values": {"r²SCAN_gap_without_the_coupling_eV": 2.96, "r²SCAN_gap_with_the_coupling_eV": 2.96, "valence_top_at": "M", "conduction_bottom_at": "Γ", "valence_spin_splitting_meV": 0, "valence_spin_splitting_coefficient_α_eV_Å": "under 0.05", "conduction_spin_splitting_meV": 0, "conduction_spin_splitting_coefficient_α_eV_Å": "under 0.05"}, "ground_state": {"method": "r²SCAN", "program": "dft", "energy_above_hull_meV_per_atom": 31, "magnetic_order": "none"}, "notes_on_the_results": {"notes": ["Without the coupling, neither edge is a threefold level that lies clear of the other bands, so no split-off energy is given.", "Spins at the valence edge: the band's two branches lie within 1 meV of each other. Near M they have no splitting that is linear in k, or one with a coefficient under 0.05 eV Å. The fit gives about 0.006, which is too small to be resolved here.", "Spins at the conduction edge: the band's two branches lie within 1 meV of each other. Near Γ they have no splitting that is linear in k, or one with a coefficient under 0.05 eV Å."]}, "run_times": {"this_property": ["r²SCAN+SOC single point with band energies (27 atoms, 36 k-points, with a search for the band edges over many further k-points): 75 s on 16 vCPUs (AMD EPYC)."]}}